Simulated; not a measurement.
{"formula": "MgZnTe2", "space_group": "Pmn2_1", "property": "effective masses", "method": {"name": "r²SCAN+rVV10 without spin–orbit coupling or phonons, as the bare bands' conductivity masses, averaged over each edge's carriers at 300 K", "program": "The DFT code and BoltzTraP2 26.3.1", "known_error": "In our tests against HSE06 with spin–orbit coupling, r²SCAN's mean masses were 8% off for the electrons of 12 semiconductors and 13% off for the holes of nine, which were mostly too light."}, "notes": ["A carrier's mass is the harmonic mean over directions.", "The distance to the next band is the least at one k-point, among the states within 0.1 eV of the edge.", "Spin–orbit coupling on its heavy atoms can change the masses markedly.", "The remaining notes are on the crystal's structure and ground state.", "The gap in r²SCAN+rVV10 is typically 20 to 30% too narrow, by our tests.", "With spin–orbit coupling a gap in r²SCAN+rVV10 is usually too narrow, so it needn't be nearer the real one than the gap without."], "structure": {"cell": {"a": 4.408, "b": 8.892, "c": 6.26}, "sites": [["Mg", "2a", 0, 0.1315, 0], ["Zn", "2a", 0, 0.6169, 0.0024], ["Te", "2a", 0, 0.3843, 0.2641], ["Te", "2a", 0, 0.8656, 0.2341]], "relaxed_in": "r²SCAN+rVV10", "starting_structure": "a calculated one from the Alexandria database"}, "values": {"electron_mass_mₑ": 0.17, "electron_masses_by_direction_mₑ": {"along a": 0.15, "along c": 0.18, "along b": 0.19}, "electron_density_of_states_mass_mₑ": 0.16, "effective_density_of_conduction_states_at_300_K_per_cm3": 1.7e+18, "conduction_bottom_at": "Γ", "distance_to_the_next_conduction_band_eV": 0.37, "hole_mass_mₑ": 0.68, "hole_masses_by_direction_mₑ": {"along a": 0.42, "along c": 0.73, "along b": 1.5}, "hole_density_of_states_mass_mₑ": 1.3, "effective_density_of_valence_states_at_300_K_per_cm3": 3.9e+19, "valence_top_at": "Γ", "distance_to_the_next_valence_band_eV": 0.0}, "ground_state": {"method": "r²SCAN+rVV10", "program": "dft", "energy_above_hull_meV_per_atom": 15, "magnetic_order": "none"}, "run_times": {"this_property": ["r²SCAN+rVV10 single point with band energies, 2 runs (8 atoms, 36 k-points): 11 s (bands at 1 k-point) and 20 s (bands at 48 k-points) on 4 vCPUs (AMD EPYC).", "r²SCAN+rVV10 single point with band energies, 5 runs (8 atoms, 36 k-points): from 13 s (bands at 210 k-points) to 19 s (bands at 320 k-points) on 16 vCPUs (AMD EPYC), summing to 75 s.", "BoltzTraP2, band interpolation and Boltzmann transport (8 atoms, 6 bands, 737 irreducible k-points): 24 s on 4 vCPUs (AMD EPYC).", "Together these used 24 vCPU-minutes."]}}